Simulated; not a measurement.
{"formula": "La2Pd4Ga3Sb", "space_group": "P-4m2", "property": "plasma frequency and Fermi velocity", "method": {"name": "r²SCAN", "program": "The DFT code and BoltzTraP2 26.3.1", "known_error": "In our tests on 28 metals, its plasma frequencies missed the measured ones by 13% in the median and were mostly too high, most of all in the magnets Fe and FeSn, at 1.7 and 2.6 times the measured."}, "notes": ["BoltzTraP2 interpolated the bands from 252 irreducible k-points. The sums over the Fermi surface are at 300 K, without spin–orbit coupling. The plasma frequency is Drude's, unscreened. All electrons are taken to have one mean free path λ, which isn't calculated. Correlations that make electrons heavier are left out."], "values": {"plasma_frequency_eV": 3.78, "rms_fermi_velocity_1e5_m_per_s": 4.27, "resistivity_times_mean_free_path_1e-16_ohm_m2": 16.6, "lowest_plasma_frequency_eV": 2.21, "highest_plasma_frequency_eV": 4.35, "resistivity_times_mean_free_path_along_best_axis_1e-16_ohm_m2": 12.4, "resistivity_times_mean_free_path_along_worst_axis_1e-16_ohm_m2": 51.7}, "structure": {"cell": {"a": 4.517, "c": 10.028}, "sites": [["La", "2g", 0, 0.5, 0.2439], ["Pd", "1a", 0, 0, 0], ["Pd", "1b", 0.5, 0.5, 0], ["Pd", "2g", 0, 0.5, 0.6369], ["Ga", "1c", 0.5, 0.5, 0.5], ["Ga", "2g", 0, 0.5, 0.8849], ["Sb", "1d", 0, 0, 0.5]], "relaxed_in": "r²SCAN", "starting_structure": "a calculated one from the Alexandria database"}, "ground_state": {"method": "r²SCAN", "program": "dft", "energy_above_hull_meV_per_atom": 83, "magnetic_order": "none"}, "notes_on_the_results": {"notes": ["The plasma frequency is 4.35 eV in the ab plane and 2.21 along c, with a root mean square of 3.78. On their own k-mesh, these sums have 0.61 states per eV and atom at the Fermi level.", "The resistivity times λ is 12.4 × 10⁻¹⁶ Ω m² in the ab plane and 51.7 along c, with a harmonic mean of 16.6."]}, "run_times": {"this_property": ["r²SCAN single point with band energies (10 atoms, 216 k-points, bands at 50 k-points): 27 s on 4 vCPUs (AMD EPYC).", "r²SCAN single point with band energies, 4 runs (10 atoms, 216 k-points): from 15 s (bands at 115 k-points) to 36 s (bands at 320 k-points) on 16 vCPUs (AMD EPYC), summing to 1.8 min.", "BoltzTraP2, band interpolation and Boltzmann transport, 3 runs (10 atoms, 7 bands): from 5 s (50 irreducible k-points) to 6 s (252 irreducible k-points) on 4 vCPUs (AMD EPYC), summing to 16 s.", "Together these used 31 vCPU-minutes."]}}